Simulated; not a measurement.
{"formula": "Ni5Cu3Zn3", "space_group": "P1", "property": "plasma frequency and Fermi velocity", "method": {"name": "r²SCAN", "program": "The DFT code and BoltzTraP2 26.3.1", "known_error": "In our tests on 28 metals, its plasma frequencies missed the measured ones by 13% in the median and were mostly too high, most of all in the magnets Fe and FeSn, at 1.7 and 2.6 times the measured."}, "notes": ["BoltzTraP2 interpolated the bands from 2354 irreducible k-points. The sums over the Fermi surface are at 300 K, without spin–orbit coupling. The plasma frequency is Drude's, unscreened. All electrons are taken to have one mean free path λ, which isn't calculated. Correlations that make electrons heavier are left out."], "values": {"plasma_frequency_eV": 4.39, "rms_fermi_velocity_1e5_m_per_s": 3.92, "resistivity_times_mean_free_path_1e-16_ohm_m2": 10.7, "lowest_plasma_frequency_eV": 3.94, "highest_plasma_frequency_eV": 4.72, "resistivity_times_mean_free_path_along_best_axis_1e-16_ohm_m2": 9.31, "resistivity_times_mean_free_path_along_worst_axis_1e-16_ohm_m2": 13.3}, "structure": {"cell": {"a": 4.355, "b": 5.64, "c": 5.656, "alpha": 107.78, "beta": 104.81, "gamma": 97.03}, "sites": [["Ni", "1a", 0, 0, 0], ["Ni", "1a", 0.0947, 0.8179, 0.3529], ["Ni", "1a", 0.2729, 0.46, 0.0843], ["Ni", "1a", 0.6353, 0.7253, 0.5363], ["Ni", "1a", 0.7301, 0.5527, 0.8989], ["Cu", "1a", 0.3618, 0.2735, 0.4447], ["Cu", "1a", 0.4532, 0.093, 0.8113], ["Cu", "1a", 0.552, 0.9087, 0.1805], ["Zn", "1a", 0.1873, 0.6477, 0.727], ["Zn", "1a", 0.8131, 0.3713, 0.2511], ["Zn", "1a", 0.9092, 0.1733, 0.6402]], "relaxed_in": "r²SCAN", "starting_structure": "a calculated one from the Alexandria database"}, "ground_state": {"method": "r²SCAN", "program": "dft", "energy_above_hull_meV_per_atom": 58, "magnetic_order": "none"}, "notes_on_the_results": {"notes": ["The plasma frequency is 4.72 eV at 13° from a, 4.47 at 19° from c and 3.94 at 19° from the normal to the ac plane, with a root mean square of 4.39. On their own k-mesh, these sums have 0.55 states per eV and atom at the Fermi level.", "The resistivity times λ is 9.31 × 10⁻¹⁶ Ω m² at 12° from the normal to the bc plane, 10.3 at 14° from [01−1] and 13.3 at 17° from [011], with a harmonic mean of 10.7."]}, "run_times": {"this_property": ["r²SCAN single point with band energies, 7 runs (11 atoms, 378 k-points): from 37 s (bands at 320 k-points) to 61 s (bands at 902 k-points) on 16 vCPUs (AMD EPYC), summing to 5.4 min.", "BoltzTraP2, band interpolation and Boltzmann transport, 3 runs (11 atoms, 8 bands): from 10 s (309 irreducible k-points) to 32 s (2,354 irreducible k-points) on 4 vCPUs (AMD EPYC), summing to 55 s.", "Together these used 90 vCPU-minutes."]}}